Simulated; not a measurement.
{"material": "HfO2 with Nd on 6.25% of the cation sites and compensating vacancies on 1.56% of the O sites, as a (001) film at +2% biaxial strain", "series": ["HfO2 with 2 X on cation sites and 1 anion vacancy, in a cell of 32 formula units, as a (001) film at +2% strain: the element X changes", "Fluorite oxides with 2 Nd on cation sites and 1 anion vacancy, in a cell of 32 formula units, as a (001) film at +2% strain: the host changes", "HfO2 with 2 Nd on cation sites and 1 anion vacancy, in a cell of 32 formula units, as a (001) film: the strain changes"], "method": "Plane-wave PAW DFT in our DFT code, with static nuclei, in a neutral periodic cell of 32 formula units, Hf30Nd2O63. Structures were searched with the learned potential PET-MAD, which also proposed the steps, and relaxed on r²SCAN+rVV10's forces at the k-point (¼, ¼, ¼). Values in r²SCAN, PBEsol and LDA are each relaxed again in that functional, on its own lattice, and HSE06's are single points on the r²SCAN+rVV10 structures. Energies, gaps and charges are taken on four k-points that include Γ, after a search for lower electronic states, which also tries spin in the main method, and in the others if the gap is narrow. A gap is between the last filled and the first empty level there, a defect's included. The smooth cutoff is centred at 570 eV, or 510 eV in HSE06. The film is a bulk cell with no surfaces, whose plane is held at this strain from the same composition's stress-free polar phase (positive is tensile). It can stretch and shear out of that plane. The polar phase's long axis is a, its polar and spacer layers alternate along b, and its polar axis is c. Space groups are those of the pure oxides. Each phase was tested for a plateau by relaxing its atoms further, towards 0.001 eV/Å, and then its cell if they moved, and any fall of over 0.5 meV per formula unit was kept. The cations are in one fixed quasi-random arrangement. The 4f shell of Nd is held in the core. Coordinations are Hoppe's effective ones, with their weighted bond lengths. PET-MAD tried each compensating vacancy or guest anion on each site in turn, separately in each stress-free phase. The search for the tetragonal phase leans against forms in which Hf and Zr lose their eighth bond, and of two searches for a sevenfold phase, one that keeps it whole is preferred to one that half collapses. Each rival phase is clamped to the same plane, in the lowest of the orientations that fit it best. The polar phase has the film's named orientation, and is listed again in its own lowest one, which is the fair match for its rivals. Lattices are in the first one's axes. The orientations that are tried follow the pure phase's shape and symmetry, so with dopants or vacancies an untried one can lie lower. The other methods keep the main one's orientations, which needn't be their lowest, as the functionals differ in how far they favour a denser one. A phase that wasn't found may last in an orientation that fits less well. Two cells' levels are lined up by the mean electrostatic potential at their O atoms. There is no vibrational, surface or interface energy.", "known_errors": ["The checks against measurements give mean differences, for r²SCAN+rVV10 unless another method is named. Our marks were set beforehand. A value's is in brackets, and changes between compositions or stresses have to be within 50% of their size, with 80% going the right way.", "The polar phase's lattice constants, against measured ones of HfO2 with Ce, Y or Zr and of ZrO2: 0.6% off on 16 values (mark 1%). This met our marks.", "The HSE06 gap, against a film of Hf0.5Zr0.5O2: 6% too high on 1 value (mark 10%). This met our marks.", "The tetragonal phase's energy over the monoclinic's at 0 K, against the heats of that change in hot HfO2 and ZrO2: 28% too high on 2 values (mark 30%); the change is 98% off. This missed our marks.", "Whether the dopants with which one lab found a high remanent polarisation (Y, La, Sr, Ba, Nd, Sm and Er) favour polar over monoclinic HfO2, at 6.25%, more than those with a low one (Al, Ga, In, Mg, Co and Ni): 42 of 42 pairs go the right way. This met our marks. The order within either group wasn't tested.", "Which way HfO2's phases move with more Y, Sr, Ba, Mg or Ce, against experiment: 5 of 6 go the right way. This met our marks. The wrong one is Mg's.", "Other dopants weren't checked, nor the effects of vacancies or strain.", "VASP's r²SCAN+rVV10 differs by 6% on 23 energies (of 36 meV per formula unit on average).", "In undoped crystals, on 33 energies (of 47 meV per formula unit on average), the differences from the RPA are 6% for r²SCAN+rVV10, 33% for r²SCAN, 13% for PBEsol, 35% for LDA and 50% for HSE06.", "A doped cell's stress-free phases are searched twice, the second time harder. So a lower form may remain.", "Another quasi-random arrangement of the dopants changed 84 energies between phases by 24% on average, and 28 meV per formula unit at most."], "energy_over_the_polar_phase_meV_per_formula_unit": {"monoclinic (P2₁/c)": {"r²SCAN+rVV10": -48.1, "r²SCAN": -65.3, "PBEsol": -65.3, "LDA": -54.5, "HSE06": -66.5, "methods_agree_on_the_sign": "yes"}, "antipolar orthorhombic (Pbca)": {"r²SCAN+rVV10": -21.9, "r²SCAN": -15.4, "PBEsol": -19.0, "LDA": -23.5, "HSE06": -9.6, "methods_agree_on_the_sign": "yes"}, "best-oriented polar": {"r²SCAN+rVV10": -15.5, "r²SCAN": -15.4, "PBEsol": -14.3, "LDA": -14.3, "HSE06": -11.7, "methods_agree_on_the_sign": "yes"}}, "lowest_of_these": {"r²SCAN+rVV10": "monoclinic", "r²SCAN": "monoclinic", "PBEsol": "monoclinic", "LDA": "monoclinic", "HSE06": "monoclinic"}, "changes": {"from": "HfO2 with Nd on 6.25% of the cation sites and compensating vacancies on 1.56% of the O sites, as a (001) film at 0% biaxial strain", "the monoclinic (P2₁/c) phase's energy over that of the polar phase in the film's named orientation, in meV per formula unit": {"r²SCAN+rVV10": -31.9, "r²SCAN": -35.6, "PBEsol": -33.4, "LDA": -32.9, "HSE06": -31.7, "methods_agree_on_the_sign": "yes"}, "the antipolar orthorhombic (Pbca) phase's energy over that of the polar phase in the film's named orientation, in meV per formula unit": {"r²SCAN+rVV10": -8.4, "r²SCAN": -4.1, "PBEsol": -8.1, "LDA": -13.0, "HSE06": 1.5, "methods_agree_on_the_sign": "too close to tell"}, "the best-oriented polar phase's energy over that of the polar phase in the film's named orientation, in meV per formula unit": {"r²SCAN+rVV10": -15.5, "r²SCAN": -15.4, "PBEsol": -14.3, "LDA": -14.3, "HSE06": -11.7, "methods_agree_on_the_sign": "yes"}, "the polar phase's gap, in eV": {"r²SCAN+rVV10": -0.02, "r²SCAN": 0.0, "PBEsol": 0.01, "LDA": -0.01, "HSE06": -0.02, "methods_agree_on_the_sign": "too close to tell"}, "the polar phase's last filled and first empty levels, in eV": {"HSE06": [-0.04, -0.05]}}, "phases": {"polar orthorhombic (Pca2₁)": {"search": "PET-MAD relaxed 17 starts, of which 17 kept this phase, and r²SCAN+rVV10 refined 1.", "r²SCAN+rVV10": {"a_b_c_A": [5.363, 5.141, 5.025], "angles_deg": [89.7, 90.0, 90.0], "volume_per_cation_site_A3": 34.64, "by_element": {"Nd": {"coordination": 6.5, "bond_A": 2.36, "bader_charge_e": 2.21}, "Hf": {"coordination": 6.5, "bond_A": 2.139, "bader_charge_e": 2.73}, "O": {"coordination": 3.3, "bond_A": 2.145, "bader_charge_e": -1.37}}, "mean_anion_shifts_from_fluorite_A": {"tetragonal_along_a": 0.371, "polar_along_c": 0.253, "antipolar_along_c": 0.264}, "mean_stress_in_the_plane_GPa": 8.0, "rms_shift_from_the_pure_phase_A": 0.12}, "r²SCAN": {"a_b_c_A": [5.38, 5.155, 5.046], "angles_deg": [89.7, 90.1, 90.0]}, "PBEsol": {"a_b_c_A": [5.359, 5.142, 5.021], "angles_deg": [89.7, 90.0, 90.0]}, "LDA": {"a_b_c_A": [5.31, 5.1, 4.97], "angles_deg": [89.7, 90.0, 90.0]}, "gap_eV": {"r²SCAN+rVV10": 3.84, "r²SCAN": 3.92, "PBEsol": 3.42, "LDA": 3.36, "HSE06": 4.92}, "lowest_sites_found": [{"what": "anion vacancy", "bonded_sites": ["Hf", "Hf", "Nd"], "nearest_dopant_A": 2.1}]}, "monoclinic (P2₁/c)": {"search": "PET-MAD relaxed 20 starts, of which 20 kept this phase, and r²SCAN+rVV10 refined 2.", "r²SCAN+rVV10": {"a_b_c_A": [5.363, 5.141, 5.142], "angles_deg": [90.0, 99.3, 90.0], "volume_per_cation_site_A3": 34.98, "by_element": {"Nd": {"coordination": 6.2, "bond_A": 2.309, "bader_charge_e": 2.19}, "Hf": {"coordination": 6.6, "bond_A": 2.123, "bader_charge_e": 2.72}, "O": {"coordination": 3.4, "bond_A": 2.131, "bader_charge_e": -1.36}}, "mean_stress_in_the_plane_GPa": -0.4}, "r²SCAN": {"a_b_c_A": [5.38, 5.155, 5.158], "angles_deg": [90.1, 99.4, 90.0]}, "PBEsol": {"a_b_c_A": [5.359, 5.142, 5.145], "angles_deg": [90.1, 99.7, 90.0]}, "LDA": {"a_b_c_A": [5.31, 5.1, 5.101], "angles_deg": [90.0, 99.7, 90.0]}, "gap_eV": {"r²SCAN+rVV10": 3.92, "r²SCAN": 4.0, "PBEsol": 3.48, "LDA": 3.41, "HSE06": 4.98}, "last_filled_and_first_empty_levels'_shifts_from_the_polar_phase_eV": {"HSE06": [0.11, 0.17]}, "lowest_sites_found": [{"what": "anion vacancy", "bonded_sites": ["Hf", "Hf", "Nd"], "nearest_dopant_A": 2.1}]}, "antipolar orthorhombic (Pbca)": {"search": "PET-MAD relaxed 18 starts, of which 18 kept this phase, and r²SCAN+rVV10 refined 4.", "r²SCAN+rVV10": {"a_b_c_A": [5.363, 5.141, 4.944], "angles_deg": [90.2, 90.2, 90.0], "volume_per_cation_site_A3": 34.08, "by_element": {"Nd": {"coordination": 6.4, "bond_A": 2.353, "bader_charge_e": 2.2}, "Hf": {"coordination": 6.7, "bond_A": 2.144, "bader_charge_e": 2.73}, "O": {"coordination": 3.4, "bond_A": 2.148, "bader_charge_e": -1.37}}, "mean_stress_in_the_plane_GPa": 6.7}, "r²SCAN": {"a_b_c_A": [5.38, 5.155, 4.964], "angles_deg": [90.2, 90.2, 90.0]}, "PBEsol": {"a_b_c_A": [5.359, 5.142, 4.944], "angles_deg": [90.2, 90.2, 90.0]}, "LDA": {"a_b_c_A": [5.31, 5.1, 4.899], "angles_deg": [90.2, 90.2, 90.0]}, "gap_eV": {"r²SCAN+rVV10": 4.15, "r²SCAN": 4.65, "PBEsol": 3.66, "LDA": 3.54, "HSE06": 5.22}, "last_filled_and_first_empty_levels'_shifts_from_the_polar_phase_eV": {"HSE06": [-0.02, 0.28]}, "lowest_sites_found": [{"what": "anion vacancy", "bonded_sites": ["Hf", "Hf", "Nd"], "nearest_dopant_A": 2.0}]}, "tetragonal (P4₂/nmc)": {"search": "PET-MAD relaxed 1 start, of which 0 kept this phase, and r²SCAN+rVV10 refined 1.", "not_found": "In r²SCAN+rVV10 it relaxed to a structure nearer to the monoclinic phase. It ended 0.13 Å rms from the pure monoclinic phase, with 0 atoms over 0.7 Å from its sites, and 11% of the way to the tetragonal phase. That end lies at -46.1 meV per formula unit from the polar phase."}, "non-polar orthorhombic (Pbcn)": {"search": "PET-MAD relaxed 2 starts, of which 0 kept this phase, and r²SCAN+rVV10 refined 1.", "not_found": "In r²SCAN+rVV10 it relaxed to a structure nearer to the polar phase. It ended 0.12 Å rms from the pure polar phase, with 0 atoms over 0.7 Å from its sites, and 8% of the way to another variant of it. That end lies at -9.2 meV per formula unit from the polar phase."}, "best-oriented polar": {"search": "PET-MAD relaxed 18 starts, of which 18 kept this phase, and r²SCAN+rVV10 refined 2.", "r²SCAN+rVV10": {"a_b_c_A": [5.363, 5.141, 4.986], "angles_deg": [89.7, 90.1, 90.0], "volume_per_cation_site_A3": 34.37, "by_element": {"Nd": {"coordination": 6.4, "bond_A": 2.355, "bader_charge_e": 2.21}, "Hf": {"coordination": 6.5, "bond_A": 2.135, "bader_charge_e": 2.73}, "O": {"coordination": 3.3, "bond_A": 2.141, "bader_charge_e": -1.37}}, "mean_stress_in_the_plane_GPa": 5.5}, "r²SCAN": {"a_b_c_A": [5.38, 5.155, 5.005], "angles_deg": [89.7, 90.1, 90.0]}, "PBEsol": {"a_b_c_A": [5.359, 5.142, 4.985], "angles_deg": [89.6, 90.1, 90.0]}, "LDA": {"a_b_c_A": [5.31, 5.1, 4.938], "angles_deg": [89.7, 90.1, 90.0]}, "gap_eV": {"r²SCAN+rVV10": 3.91, "r²SCAN": 3.99, "PBEsol": 3.48, "LDA": 3.44, "HSE06": 5.0}, "last_filled_and_first_empty_levels'_shifts_from_the_polar_phase_eV": {"HSE06": [-0.01, 0.06]}}}, "r²SCAN+rVV10_structure_of_the_polar_phase": {"cell_A": [[10.727, 0.0, 0.0], [0.0, 10.283, 0.0], [-0.007, 0.045, 10.05]], "fractional_positions": {"Nd": "0.0076 0.0020 0.0023; 0.2411 0.5024 0.2499", "Hf": "0.0144 0.0081 0.5002; 0.9793 0.2476 0.2546; 0.9798 0.2452 0.7521; 0.0122 0.5096 0.9998; 0.0169 0.5072 0.5033; 0.9862 0.7411 0.2506; 0.9836 0.7378 0.7467; 0.2328 0.0108 0.2567; 0.2336 0.0028 0.7442; 0.2603 0.2308 0.9791; 0.2642 0.2394 0.5039; 0.2344 0.5080 0.7529; 0.2683 0.7452 0.0004; 0.2669 0.7446 0.5019; 0.5160 0.0088 0.0013; 0.5181 0.0057 0.5030; 0.5013 0.2364 0.2575; 0.4851 0.2433 0.7509; 0.5145 0.5101 0.9951; 0.5131 0.5122 0.4956; 0.4864 0.7486 0.2499; 0.4841 0.7427 0.7499; 0.7397 0.0079 0.2495; 0.7334 0.0072 0.7515; 0.7627 0.2469 0.0016; 0.7660 0.2433 0.5027; 0.7332 0.5134 0.2512; 0.7312 0.5079 0.7466; 0.7663 0.7384 0.9953; 0.7670 0.7444 0.4999", "O": "0.1513 0.1557 0.1298; 0.1096 0.1436 0.3745; 0.1373 0.1379 0.6206; 0.1215 0.1514 0.8644; 0.0554 0.4079 0.1765; 0.1718 0.3997 0.4440; 0.0647 0.4108 0.6874; 0.1880 0.4120 0.9446; 0.1295 0.6573 0.1186; 0.1118 0.6437 0.3781; 0.1402 0.6398 0.6239; 0.1110 0.6353 0.8696; 0.0739 0.9101 0.2030; 0.1877 0.9147 0.4382; 0.0661 0.9058 0.6789; 0.1915 0.9022 0.9169; 0.3925 0.1424 0.1193; 0.3671 0.1135 0.3718; 0.3911 0.1114 0.6218; 0.3647 0.1001 0.8697; 0.4153 0.3563 0.4029; 0.3147 0.3388 0.6802; 0.4257 0.3456 0.9247; 0.3953 0.6209 0.1193; 0.3715 0.6234 0.3798; 0.3865 0.6057 0.6267; 0.3623 0.6109 0.8738; 0.3235 0.8559 0.1716; 0.4329 0.8501 0.4253; 0.3220 0.8418 0.6749; 0.4388 0.8425 0.9259; 0.6398 0.1422 0.1279; 0.6176 0.1405 0.3802; 0.6396 0.1420 0.6281; 0.6074 0.1426 0.8779; 0.5483 0.4078 0.1715; 0.6721 0.4032 0.4212; 0.5642 0.4056 0.6700; 0.6759 0.4073 0.9224; 0.6387 0.6408 0.1230; 0.6135 0.6440 0.3727; 0.6354 0.6410 0.6208; 0.6139 0.6433 0.8712; 0.5701 0.9138 0.1791; 0.6835 0.9070 0.4256; 0.5684 0.9074 0.6770; 0.6831 0.9108 0.9295; 0.8788 0.1231 0.1344; 0.8616 0.1080 0.3803; 0.8891 0.1097 0.6260; 0.8516 0.1190 0.8704; 0.8075 0.3500 0.1775; 0.9254 0.3458 0.4290; 0.8161 0.3449 0.6758; 0.9319 0.3410 0.9302; 0.8846 0.6108 0.1229; 0.8609 0.6094 0.3725; 0.8855 0.6082 0.6224; 0.8592 0.5963 0.8722; 0.8252 0.8500 0.1680; 0.9323 0.8412 0.4296; 0.8157 0.8429 0.6756; 0.9262 0.8215 0.9176"}}, "run_times": ["one phase's search with PET-MAD, and its r²SCAN+rVV10 relaxations in our DFT code, 5 runs (95 atoms): 662 to 1,686 s each on 4 vCPUs (AMD EPYC).", "one phase's search with PET-MAD, and its r²SCAN+rVV10 relaxations in our DFT code, 5 runs (95 atoms): 672 to 2,782 s each on 8 vCPUs (AMD EPYC, Intel Xeon).", "tighter r²SCAN+rVV10 relaxations of the phases in our DFT code, 5 runs (95 atoms): 61 to 137 s each on 8 vCPUs (AMD EPYC 9755, Intel Xeon).", "one phase's r²SCAN+rVV10 relaxations in our DFT code as a clamped film, with starts and steps from PET-MAD, 6 runs (95 atoms): 269 to 551 s each on 8 vCPUs (AMD EPYC, AMD EPYC 9755).", "r²SCAN+rVV10 single points in our DFT code, with a search for lower electronic states and Bader charges (95 atoms): 2,559 s on 8 vCPUs (AMD EPYC 9755).", "the phases, bands and saddle relaxed again in r²SCAN, in our DFT code, with steps from PET-MAD (95 atoms): 1,705 s on 8 vCPUs (AMD EPYC).", "tighter r²SCAN relaxations of the phases in our DFT code (95 atoms): 352 s on 8 vCPUs (AMD EPYC 9755).", "r²SCAN single points in our DFT code, with a search for lower electronic states (95 atoms): 1,050 s on 8 vCPUs (AMD EPYC 9755).", "the phases, bands and saddle relaxed again in PBEsol, in our DFT code, with steps from PET-MAD (95 atoms): 1,925 s on 8 vCPUs (AMD EPYC 9755).", "tighter PBEsol relaxations of the phases in our DFT code (95 atoms): 231 s on 8 vCPUs (AMD EPYC 9755).", "PBEsol single points in our DFT code, with a search for lower electronic states (95 atoms): 532 s on 8 vCPUs (AMD EPYC 9755).", "the phases, bands and saddle relaxed again in LDA, in our DFT code, with steps from PET-MAD (95 atoms): 2,165 s on 8 vCPUs (AMD EPYC 9755).", "tighter LDA relaxations of the phases in our DFT code (95 atoms): 212 s on 8 vCPUs (AMD EPYC 9755).", "LDA single points in our DFT code, with a search for lower electronic states (95 atoms): 571 s on 8 vCPUs (AMD EPYC 9755).", "HSE06 single points in our DFT code, with a search for lower electronic states (95 atoms): 69 s on one H100."]}